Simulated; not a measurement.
{"material": "amorphous SiO₂/largely crystalline HfO₂ with an oxide layer of 75% Pa and 25% B", "family": "dipole layers between amorphous silica and largely crystalline hafnia", "design": {"dopant": "B", "codopant": "Pa", "share": 75}, "added_cations_1e14_per_cm2": {"B": 1.81, "Pa": 5.44}, "method": "Learned potentials made this structure. NEP89 quenched the two films, and PET-MAD relaxed them, and then, with every mass set to 25 u, melted the middle of the stack at 5000 K, held it at 3200 K for 4.5 ps, cooled it to 1400 K in 9 ps and then to 100 K, and relaxed it. r²SCAN at 500 eV (PAW, Γ point, dipole correction) then relaxed it for up to 12 steps, towards 0.12 eV/Å. Atoms tagged 0 stayed where the potentials put them, and those tagged 2 moved as one body. The undoped stacks' and crystalline oxides' values were calculated beforehand in the DFT code, with the same PAW files. A threshold shift is the vacuum step of a blank, which is the same stack with a layer of HfO₂, less this stack's.", "check_against_measurements": "This method missed its check: for six elements, differences between mean shifts were 0.32 V off, where 0.25 was allowed and predicting no change gives 0.44. That supports a large change's direction, and not its size. The other quantities are unchecked. No measured shift was compared for B. No measured shift was compared for Pa.", "limits": "There is no silicon channel, gate metal or fixed charge, and the layer was put at the interface by hand. The potentials have no explicit long-range electrostatics. PET-MAD's energies favour large dipoles more than r²SCAN's do, so it probably exaggerates differences between layers. The slab's free faces can set its gap. The melt's height is fixed by an assumed volume for each oxide, which the added thickness mostly repeats.", "note": "This is one small glass. Its step scatters from glass to glass by 0.6 to 1.2 V, depending on the layer, so only the mean of many is a prediction. A state's shares are as the DFT code divides it among the atoms, and another division would give other shares.", "zero_of_the_shifts": "The blank only adds HfO₂ to HfO₂, which should shift nothing, yet its vacuum step lies 0.26 ± 0.05 V from that of the stack with no layer, for an unknown cause. So the zero of these shifts is unsure by about that much, and those from the blank were mostly more negative than the measured ones. This layer's mean shift is negative from the blank and positive from the stack with no layer, so the calculation doesn't show which way it moves a threshold.", "threshold_shift_of_all_cells_V": {"mean": -0.244, "standard_error": 0.064, "cells": 126, "mean_from_the_stack_with_no_layer": 0.022}, "r2SCAN": {"vacuum_step_hafnia_less_silica_eV": -1.787, "slab_gap_eV": 2.414, "highest_filled_state_shares": {"O": 0.94, "Si": 0.05, "Hf": 0.0, "B": 0.0, "Pa": 0.02}, "lowest_empty_state_shares": {"O": 0.13, "Si": 0.0, "Hf": 0.02, "B": 0.0, "Pa": 0.85}, "threshold_shift_V": 0.811, "largest_force_left_eV_per_angstrom": 0.421, "dopants": {"B": {"effective_coordination_number": 2.92, "oxygen_bond_angstrom": 1.371, "share_of_its_oxygens_on_Si": 0.33, "share_of_its_oxygens_on_Hf": 0.5}, "Pa": {"effective_coordination_number": 5.35, "oxygen_bond_angstrom": 2.19, "share_of_its_oxygens_on_Si": 0.47, "share_of_its_oxygens_on_Hf": 0.56}}, "Si_O_Si_bridges": 39, "oxygens_on_one_Si": 19, "O_O_bonds": 0}, "structure_from_the_learned_potentials": {"cell_angstrom": [10.5, 10.5, 30.0], "elements": "O O O O O O Si O Si Si Si O O O O O Si Si Si O O O O O O Si Si Si O O O Si O O O O Si O O O O Si O O O O Si Si O O Si Si O O Si O O O O O Si Si Si Si O O O Si O O O Si O O Hf O O Hf O Hf O O O Hf O Hf O O O O Hf O Hf Hf Hf Hf O O O O O O Hf O O O Hf O Hf O O O O Hf O O Hf Hf O O O Hf O O Hf O Hf O O O Hf Hf O O O Hf Hf O O O O Hf O O O B O Pa Pa Pa O O Pa B O O Pa O O O O Pa O O O O O O O O", "tags": "10111001101101000101001001100010000101111001000010001111001111100101010121112212222122111221211121121122211112112222121221122112211122122111222111111111111111111111111111", "positions_angstrom": [[7.996, 2.396, 10.325], [5.072, 6.774, 6.698], [6.464, 8.276, 11.128], [5.742, 3.835, 12.572], [10.385, 8.16, 12.124], [7.881, 7.636, 6.361], [1.552, 8.604, 6.704], [2.979, 10.064, 13.107], [4.816, 4.958, 9.618], [4.148, 9.952, 6.536], [6.264, 0.369, 13.681], [5.697, 7.439, 13.281], [2.979, 3.093, 6.605], [3.184, 3.238, 13.04], [3.766, 5.393, 8.428], [9.77, 1.144, 8.793], [4.413, 2.364, 6.837], [2.709, 9.018, 14.433], [8.202, 1.289, 9.197], [5.434, 6.211, 10.463], [1.189, 4.68, 8.187], [5.832, 3.13, 6.529], [0.897, 1.616, 14.935], [2.469, 7.542, 7.568], [9.342, 5.638, 5.64], [0.058, 7.574, 13.607], [4.001, 9.967, 11.786], [9.357, 4.074, 6.087], [6.7, 7.83, 8.553], [0.802, 9.751, 7.567], [0.813, 6.899, 10.024], [0.252, 5.694, 9.048], [4.373, 0.968, 5.989], [9.897, 6.681, 8.048], [2.63, 5.498, 6.105], [6.262, 4.254, 9.314], [3.447, 0.871, 8.99], [5.166, 3.121, 14.771], [0.552, 9.675, 10.062], [3.956, 4.023, 10.636], [9.654, 4.874, 9.957], [7.42, 2.819, 6.809], [1.883, 1.278, 8.807], [6.798, 1.914, 13.521], [0.444, 3.66, 5.999], [4.423, 2.023, 8.425], [1.805, 4.212, 6.73], [0.62, 0.262, 8.806], [1.282, 8.366, 14.226], [3.784, 10.035, 8.129], [9.432, 7.019, 6.508], [6.34, 7.835, 6.975], [8.943, 3.886, 12.637], [8.883, 8.098, 10.03], [7.358, 8.67, 9.855], [3.953, 8.396, 11.437], [8.34, 2.939, 5.401], [7.462, 1.465, 7.742], [5.248, 0.359, 14.951], [3.599, 0.444, 10.556], [9.063, 5.183, 13.616], [0.235, 1.96, 16.407], [5.096, 7.239, 11.724], [3.541, 6.37, 7.153], [8.438, 3.956, 7.485], [7.574, 10.309, 9.655], [2.795, 9.296, 5.831], [4.111, 4.33, 12.238], [5.598, 9.187, 6.411], [7.408, 9.778, 13.879], [0.24, 7.899, 5.964], [10.428, 8.216, 10.516], [7.786, 3.272, 22.581], [9.752, 5.021, 20.971], [10.265, 6.792, 20.164], [1.11, 6.68, 16.713], [7.785, 10.273, 22.582], [3.947, 1.518, 23.078], [2.823, 10.199, 15.559], [1.282, 6.767, 24.174], [7.83, 1.52, 24.539], [10.314, 6.769, 22.78], [10.313, 3.269, 22.782], [8.067, 1.486, 18.206], [2.577, 5.018, 24.55], [1.282, 3.267, 24.174], [8.013, 7.118, 16.974], [4.924, 7.006, 18.815], [9.431, 1.522, 21.009], [7.829, 5.02, 24.537], [6.536, 3.267, 24.168], [1.692, 7.009, 19.786], [9.199, 5.018, 23.066], [10.45, 3.23, 20.293], [1.469, 4.693, 17.278], [4.368, 7.001, 16.51], [0.136, 1.518, 24.594], [9.779, 8.566, 20.97], [5.874, 8.347, 16.162], [5.39, 1.517, 24.599], [9.074, 3.137, 18.853], [0.03, 3.584, 16.448], [1.282, 10.267, 24.174], [0.135, 5.019, 24.596], [2.536, 6.771, 22.592], [6.642, 1.558, 19.913], [8.115, 8.668, 18.417], [8.132, 6.814, 19.506], [5.427, 3.211, 20.465], [10.312, 10.267, 22.783], [10.174, 8.046, 18.24], [4.255, 1.498, 21.004], [5.06, 10.268, 22.787], [6.536, 6.766, 24.167], [2.577, 1.521, 24.551], [5.389, 8.516, 24.599], [3.097, 8.329, 19.38], [9.2, 1.518, 23.066], [9.165, 10.363, 19.009], [2.534, 3.272, 22.591], [7.787, 6.772, 22.581], [5.592, 10.399, 20.564], [6.805, 8.87, 19.986], [2.577, 8.52, 24.548], [3.949, 8.517, 23.077], [1.836, 9.903, 19.519], [0.064, 10.423, 20.477], [5.389, 5.017, 24.599], [7.828, 8.519, 24.536], [1.354, 1.508, 17.55], [2.712, 1.363, 19.003], [4.939, 10.091, 16.851], [0.135, 8.516, 24.596], [5.06, 3.268, 22.787], [6.884, 10.276, 17.623], [6.536, 10.266, 24.168], [9.2, 8.518, 23.066], [6.556, 4.615, 19.343], [3.538, 8.579, 17.425], [10.134, 5.718, 18.185], [5.061, 6.767, 22.785], [3.947, 5.017, 23.078], [2.534, 10.274, 22.592], [1.326, 1.645, 20.419], [0.027, 5.929, 13.607], [0.132, 6.938, 17.578], [4.344, 8.574, 20.965], [8.018, 5.038, 17.315], [6.113, 6.586, 20.39], [4.826, 3.588, 16.927], [2.683, 3.428, 15.95], [4.361, 10.39, 18.961], [7.297, 7.699, 14.45], [5.947, 2.967, 13.646], [4.675, 5.048, 21.026], [3.617, 7.756, 14.844], [2.964, 1.767, 14.652], [1.404, 3.901, 19.076], [4.124, 1.515, 16.964], [5.374, 0.102, 12.349], [9.304, 1.284, 16.667], [7.805, 4.413, 10.875], [8.47, 5.056, 15.149], [8.0, 6.174, 12.823], [4.109, 3.044, 18.996], [3.455, 5.336, 17.256], [9.332, 7.967, 14.61], [5.941, 5.477, 16.456], [4.039, 5.916, 12.448], [6.963, 3.001, 17.183]]}, "structure_after_r2SCAN": {"cell_angstrom": [10.5, 10.5, 30.0], "elements": "O O O O O O Si O Si Si Si O O O O O Si Si Si O O O O O O Si Si Si O O O Si O O O O Si O O O O Si O O O O Si Si O O Si Si O O Si O O O O O Si Si Si Si O O O Si O O O Si O O Hf O O Hf O Hf O O O Hf O Hf O O O O Hf O Hf Hf Hf Hf O O O O O O Hf O O O Hf O Hf O O O O Hf O O Hf Hf O O O Hf O O Hf O Hf O O O Hf Hf O O O Hf Hf O O O O Hf O O O B O Pa Pa Pa O O Pa B O O Pa O O O O Pa O O O O O O O O", "tags": "10111001101101000101001001100010000101111001000010001111001111100101010121112212222122111221211121121122211112112222121221122112211122122111222111111111111111111111111111", "positions_angstrom": [[7.963, 2.456, 10.274], [5.072, 6.774, 6.698], [6.57, 8.272, 11.129], [6.05, 4.04, 12.47], [10.469, 8.296, 12.036], [7.881, 7.636, 6.361], [1.552, 8.604, 6.704], [3.078, 10.74, 13.168], [4.724, 5.414, 9.743], [4.148, 9.952, 6.536], [6.332, 0.76, 13.735], [5.914, 7.899, 13.391], [2.979, 3.093, 6.605], [3.57, 3.554, 13.229], [3.766, 5.393, 8.428], [9.77, 1.144, 8.793], [4.413, 2.364, 6.837], [2.732, 9.66, 14.43], [8.202, 1.289, 9.197], [4.695, 6.902, 10.328], [1.189, 4.68, 8.187], [5.832, 3.13, 6.529], [0.964, 2.806, 14.834], [2.469, 7.542, 7.568], [9.342, 5.638, 5.64], [0.272, 7.892, 13.543], [4.102, 10.378, 11.922], [9.357, 4.074, 6.087], [6.7, 7.83, 8.553], [0.802, 9.751, 7.567], [0.834, 6.907, 10.0], [0.252, 5.694, 9.048], [4.373, 0.968, 5.989], [9.897, 6.681, 8.048], [2.63, 5.498, 6.105], [6.333, 4.932, 9.745], [3.447, 0.871, 8.99], [5.775, 3.837, 14.796], [0.61, 9.698, 10.042], [4.036, 4.353, 10.777], [9.726, 4.859, 9.997], [7.42, 2.819, 6.809], [1.883, 1.278, 8.807], [7.051, 2.216, 13.573], [0.444, 3.66, 5.999], [4.423, 2.023, 8.425], [1.805, 4.212, 6.73], [0.62, 0.262, 8.806], [1.634, 8.607, 13.956], [3.784, 10.035, 8.129], [9.432, 7.019, 6.508], [6.34, 7.835, 6.975], [9.095, 4.178, 12.824], [8.933, 8.132, 9.97], [7.404, 8.678, 9.812], [4.035, 8.784, 11.841], [8.34, 2.939, 5.401], [7.462, 1.465, 7.742], [5.215, 0.979, 14.936], [3.697, 0.612, 10.554], [9.231, 5.564, 13.675], [0.389, 3.132, 16.332], [5.142, 7.569, 11.82], [3.541, 6.37, 7.153], [8.438, 3.956, 7.485], [7.578, 10.318, 9.659], [2.795, 9.296, 5.831], [4.417, 4.597, 12.324], [5.598, 9.187, 6.411], [7.406, 10.145, 14.099], [0.24, 7.899, 5.964], [10.481, 8.249, 10.452], [8.127, 4.476, 22.461], [10.154, 6.196, 20.861], [10.536, 7.994, 20.051], [1.47, 7.764, 16.62], [8.126, 11.478, 22.462], [4.288, 2.723, 22.958], [2.3, 10.886, 15.43], [1.623, 7.972, 24.054], [8.171, 2.725, 24.418], [10.655, 7.974, 22.66], [10.654, 4.474, 22.662], [8.404, 2.558, 18.353], [2.918, 6.222, 24.43], [1.623, 4.472, 24.054], [8.447, 7.857, 16.829], [5.05, 8.118, 18.843], [9.739, 2.713, 20.822], [8.17, 6.224, 24.417], [6.878, 4.471, 24.048], [1.955, 8.276, 19.668], [9.54, 6.223, 22.946], [10.863, 4.386, 20.241], [1.859, 5.781, 17.15], [4.741, 8.072, 16.677], [0.477, 2.722, 24.474], [10.126, 9.761, 20.895], [6.41, 9.311, 16.625], [5.731, 2.721, 24.479], [9.45, 4.327, 18.793], [0.258, 4.761, 16.453], [1.624, 11.471, 24.054], [0.476, 6.223, 24.476], [2.877, 7.976, 22.472], [6.991, 2.719, 19.941], [8.311, 9.69, 18.059], [8.439, 8.062, 19.421], [5.743, 4.401, 20.328], [10.653, 11.472, 22.663], [10.402, 9.154, 17.999], [4.585, 2.712, 20.894], [5.401, 11.472, 22.666], [6.877, 7.971, 24.047], [2.918, 2.726, 24.431], [5.73, 9.721, 24.479], [3.368, 9.586, 19.312], [9.541, 2.723, 22.946], [9.427, 11.36, 18.904], [2.876, 4.477, 22.471], [8.128, 7.976, 22.461], [5.898, 11.573, 20.507], [6.978, 10.014, 19.666], [2.918, 9.724, 24.428], [4.29, 9.722, 22.957], [2.108, 11.143, 19.326], [0.367, 11.565, 20.337], [5.73, 6.222, 24.479], [8.17, 9.724, 24.416], [1.615, 2.593, 17.304], [2.975, 2.623, 18.848], [5.367, 11.147, 16.939], [0.476, 9.721, 24.476], [5.402, 4.472, 22.666], [7.243, 11.563, 17.529], [6.878, 11.471, 24.048], [9.541, 9.722, 22.946], [6.955, 5.873, 19.383], [3.864, 9.792, 17.382], [10.58, 6.82, 18.183], [5.402, 7.971, 22.665], [4.288, 6.222, 22.958], [2.876, 11.478, 22.472], [1.656, 2.782, 20.363], [0.222, 6.248, 13.675], [0.478, 8.024, 17.476], [4.675, 9.759, 20.883], [8.504, 5.871, 17.394], [6.395, 7.815, 20.327], [5.096, 4.652, 16.649], [3.041, 4.497, 15.872], [4.678, 11.594, 18.929], [7.509, 8.042, 14.509], [6.337, 3.363, 13.669], [4.989, 6.221, 20.919], [3.954, 8.782, 15.018], [2.963, 2.326, 14.904], [1.859, 4.803, 18.897], [4.223, 2.425, 16.801], [5.537, 0.478, 12.361], [9.474, 2.498, 16.663], [7.969, 4.431, 11.02], [8.606, 5.655, 15.195], [8.17, 6.496, 12.842], [4.556, 4.118, 18.768], [3.806, 6.388, 17.272], [9.554, 8.439, 14.457], [6.177, 6.528, 16.262], [4.514, 6.156, 12.664], [7.192, 4.108, 17.356]]}, "run_times": ["melt and quench of 2 cells with the learned potential PET-MAD, 64 runs (170 atoms): 2,174 to 5,826 s each on 4 vCPUs (AMD EPYC, Intel Xeon).", "r²SCAN relaxation, 128 runs (170 atoms): 224 to 2,794 s each on 16 vCPUs (AMD EPYC, Intel Xeon).", "HSE06 single point, 4 runs (170 atoms): 547 to 1,471 s each on 16 vCPUs (AMD EPYC, Intel Xeon)."]}